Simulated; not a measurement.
{"formula": "La3Ru2Zn9", "space_group": "Immm", "property": "relaxed structure and formation energy", "method": {"name": "r²SCAN", "program": "dft", "known_error": "On alloys and other crystals with few anions or none in our tests, it missed measured formation enthalpies by 0.05 eV per atom and volumes by 1.5% on average. Its competing phases and elements may have used any of our builds. Put on one zero, their energies agreed within 0.13 meV per atom in nine of ten, but about one magnetic run in fifty ended in another state."}, "notes": ["A learned potential took the relaxation's first steps, and DFT finished it. No distortion of lower symmetry was looked for, except any that an order of spins or orbitals brings, so the crystal may be unstable against one.", "The hull is built from a list of measured and predicted phases of these elements, in the same method. Most of those were relaxed by a learned potential and then loosely by DFT, which in a few left the potential's cell as it was.", "In our tests the cohesive energies of 22 transition metals missed by 0.4 eV per atom on average, and a compound carries its elements' errors in proportion.", "The states at the Fermi level are averaged over about 0.1 eV.", "A label such as La1 counts that element's sites, in the structure's order.", "The formation energy is relative to double hcp La, hcp Ru and hcp Zn.", "Our list of phases has no other structure of this formula, so none was compared."], "values": {"formation_energy_eV_per_atom": -0.306, "energy_above_hull_meV_per_atom": 52, "cohesive_energy_eV_per_atom": 2.99, "band_gap_eV": 0.0, "states_at_fermi_level_per_eV_per_atom": 0.61, "unenhanced_sommerfeld_coefficient_mJ_per_K2_per_mol_of_atoms": 1.43, "density_g_per_cm3": 7.61, "volume_Å3_per_atom": 18.82, "magnetic_order": "none", "dimensions_of_bonding": 3, "is_polar": false, "nearest_neighbours_Å": {"Zn–Zn": 2.54, "Ru–Zn": 2.6, "La–Ru": 2.89, "La–Zn": 3.08}, "neighbours": {"La1": "12 Zn (4 at 3.08 and 8 at 3.28 Å) and 2 La at 3.72 Å", "La2": "2 Ru at 2.89 Å (66° apart), 14 Zn at 3.21 to 3.56 Å and 1 La at 3.72 Å", "Ru": "8 Zn (2 at 2.60, 4 at 2.69 and 2 at 2.72 Å), 2 La at 2.89 Å and 1 Ru at 3.16 Å", "Zn1": "4 Zn at 2.54 Å, 4 Ru at 2.72 Å and 4 La at 3.29 Å", "Zn2": "5 Zn at 2.54 to 2.88 Å, 2 Ru at 2.69 Å and 4 La (1 at 3.08, 2 at 3.21 and 1 at 3.56 Å)", "Zn3": "4 Zn (2 at 2.59, 1 at 2.88 and 1 at 2.96 Å), 1 Ru at 2.60 Å and 5 La (2 at 3.23, 2 at 3.28 and 1 at 3.39 Å)"}, "lowest_mixture_of_other_formulas": [{"formula": "LaRuZn2", "space_group": "Pnma", "share_of_atoms": 0.5, "formation_energy_eV_per_atom": -0.367, "structure_is_by_analogy": true}, {"formula": "LaZn4", "space_group": "Cmcm", "share_of_atoms": 0.387, "formation_energy_eV_per_atom": -0.372, "structure_is_from": "the Materials Project"}, {"formula": "La2Ru3Zn14", "space_group": "R-3m", "share_of_atoms": 0.113, "formation_energy_eV_per_atom": -0.276, "structure_is_from": "our own calculations"}], "energy_above_that_mixture_meV_per_atom": 52}, "structure": {"cell": {"a": 4.44, "b": 9.652, "c": 12.299}, "sites": [["La", "2a", 0, 0, 0], ["La", "4i", 0, 0, 0.3027], ["Ru", "4h", 0, 0.1634, 0.5], ["Zn", "2d", 0.5, 0, 0.5], ["Zn", "8l", 0, 0.2828, 0.1163], ["Zn", "8l", 0, 0.3465, 0.3453]], "relaxed_in": "r²SCAN", "before_relaxation": {"source": "a calculated one from the Alexandria database", "space_group": "Immm", "cell": {"a": 4.489, "b": 9.679, "c": 12.401}, "sites": [["La", "2a", 0, 0, 0], ["La", "4i", 0, 0, 0.304], ["Ru", "4h", 0, 0.1637, 0.5], ["Zn", "2d", 0.5, 0, 0.5], ["Zn", "8l", 0, 0.2822, 0.1184], ["Zn", "8l", 0, 0.3509, 0.3455]]}}, "notes_on_the_results": {"notes": ["No lower state came from starting with parallel or opposed spins."]}, "run_times": {"relaxation_and_ground_state": ["The learned potential PET-MAD, first guess at the structure, which DFT may not use (14 atoms): 9 s on 4 vCPUs (Intel Xeon).", "r²SCAN single point, 5 runs (14 atoms): from 10 s (135 k-points, light settings) to 26 s (45 k-points, spin-polarised) on 4 vCPUs (AMD EPYC), summing to 73 s.", "r²SCAN single point, 9 runs: from 10 s (14 atoms, 375 k-points) to 24 s (28 atoms, 96 k-points, spin-polarised, light settings) on 16 vCPUs (AMD EPYC), summing to 2.3 min.", "r²SCAN relaxation (14 atoms, 135 k-points, 5 steps): 18 s on 16 vCPUs (AMD EPYC).", "r²SCAN single point with band energies (14 atoms, 160 k-points, bands at 166 k-points): 16 s on 16 vCPUs (AMD EPYC).", "Together these used 52 vCPU-minutes."]}}